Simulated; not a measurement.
{"formula": "Cu4ScTe4", "space_group": "I-42m", "property": "plasma frequency and Fermi velocity", "method": {"name": "r²SCAN", "program": "The DFT code and BoltzTraP2 26.3.1", "known_error": "In our tests on 28 metals, its plasma frequencies missed the measured ones by 13% in the median and were mostly too high, most of all in the magnets Fe and FeSn, at 1.7 and 2.6 times the measured."}, "notes": ["BoltzTraP2 interpolated the bands from 100 irreducible k-points. The sums over the Fermi surface are at 300 K, without spin–orbit coupling. The plasma frequency is Drude's, unscreened. All electrons are taken to have one mean free path λ, which isn't calculated. Correlations that make electrons heavier are left out."], "values": {"plasma_frequency_eV": 2.57, "rms_fermi_velocity_1e5_m_per_s": 3.65, "resistivity_times_mean_free_path_1e-16_ohm_m2": 28.6, "lowest_plasma_frequency_eV": 2.54, "highest_plasma_frequency_eV": 2.58, "resistivity_times_mean_free_path_along_best_axis_1e-16_ohm_m2": 28.4, "resistivity_times_mean_free_path_along_worst_axis_1e-16_ohm_m2": 29.0}, "structure": {"cell": {"a": 5.99, "c": 12.248}, "sites": [["Cu", "4c", 0, 0.5, 0], ["Cu", "4e", 0, 0, 0.2347], ["Sc", "2a", 0, 0, 0], ["Te", "8i", 0.2351, 0.2351, 0.371]], "relaxed_in": "r²SCAN", "starting_structure": "a calculated one from the Alexandria database"}, "ground_state": {"method": "r²SCAN", "program": "dft", "energy_above_hull_meV_per_atom": 54, "magnetic_order": "none"}, "notes_on_the_results": {"notes": ["The plasma frequency is 2.58 eV in the ab plane and 2.54 along c, with a root mean square of 2.57. On their own k-mesh, these sums have 0.46 states per eV and atom at the Fermi level.", "The resistivity times λ is 28.4 × 10⁻¹⁶ Ω m² in the ab plane and 29.0 along c, with a harmonic mean of 28.6."]}, "run_times": {"this_property": ["r²SCAN single point with band energies (9 atoms, 200 k-points, bands at 46 k-points): 48 s on 4 vCPUs (Intel Xeon).", "r²SCAN single point with band energies, 2 runs (9 atoms, 200 k-points): 18 s (bands at 100 k-points) and 18 s (bands at 320 k-points) on 16 vCPUs.", "BoltzTraP2, band interpolation and Boltzmann transport, 2 runs (9 atoms, 3 bands): 3 s (46 irreducible k-points) and 3 s (100 irreducible k-points) on 4 vCPUs (AMD EPYC).", "Together these used 13 vCPU-minutes."]}}